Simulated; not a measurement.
{"formula": "Ti2Ru3As2", "space_group": "R3m", "property": "point defect", "of": {"defect": "Sn on As's site", "site": ["As", "3a", 0, 0, 0.2523]}, "method": {"name": "r²SCAN supercell at one k-point, searched from several starting structures in PBEsol, corrected for its size, and set against HSE06's band edges", "program": "VASP 6.6.1, with our DFT code for the band edges and the permittivity, and pydefect 0.10.1 for the correction", "known_error": "Twenty-four acceptors' levels were 0.26 eV from measured ones on average, and mostly too deep; formation energies were 0.5 eV off for Schottky and Frenkel pairs, nearly all in halides, and a like calculation of neutral oxygen vacancies was 0.8 eV off."}, "notes": ["Charges from +1 to −1 were calculated, in a supercell of 77 atoms whose images lie 11.1 Å apart. There, at one mean-value k-point, away from Γ, VASP relaxed nine defect structures with PBEsol, and then, with r²SCAN, the best at each charge that the defect held. A relaxation stops, often at its first step in the second functional, once it is predicted to gain under 4 meV more in the first or 8 meV in the second, and that gain is counted. One that runs out of steps may have up to 50 meV left. The size correction (after Kumagai and Oba) uses a static permittivity of 49 to 54 by axis. Of two sites it is on the one that is lowest at a charge of −1, by 0.05 eV in PBEsol. Its other charges were started only there, and on another site its levels may differ.", "This method can miss carriers that trap themselves on low-spin Co in its oxides, so it may miss one on Ru here, and a shallow level may in truth be deep.", "Only the nearest neighbours are listed, so longer bonds may be left out."], "structure": {"cell": {"a": 4.211, "c": 20.565}, "sites": [["Ti", "3a", 0, 0, 0], ["Ti", "3a", 0, 0, 0.4889], ["Ru", "3a", 0, 0, 0.1227], ["Ru", "3a", 0, 0, 0.6173], ["Ru", "3a", 0, 0, 0.8719], ["As", "3a", 0, 0, 0.2523], ["As", "3a", 0, 0, 0.7403]], "relaxed_in": "r²SCAN", "starting_structure": "a calculated one from the Open Quantum Materials Database"}, "values": {"host_band_gap_eV": 0.89, "stable_charges": [0, -1], "transition_levels": [{"charges": "0/-1", "above_valence_band_eV": 0.0, "below_conduction_band_eV": 0.89, "kind": "shallow acceptor"}], "formation_energy_with_fermi_level_at_valence_band_top_eV": {"0": 0.86, "-1": 0.86}, "formation_energy_with_fermi_level_in_mid_gap_eV": 0.41, "growth_for_these_energies": {"favours_the_defect": "most", "chemical_potentials_from_elements_at_0_K_eV": {"Sn": -0.91, "As": -0.8}, "in_equilibrium_with": ["the phases into which the crystal would decompose, in its place", "elemental Ru", "solid TiRu from the Materials Project", "solid Ti₅Ru₆As₆ from our own calculations", "solid Ru₂TiSn from the Materials Project"]}}, "ground_state": {"method": "r²SCAN", "program": "our DFT code", "energy_above_hull_meV_per_atom": 29, "magnetic_order": "none"}, "notes_on_the_results": {"notes": ["Aligned by the mean electrostatic potential, HSE06's valence-band top lies 0.17 eV below r²SCAN's, and its conduction-band bottom 0.15 eV above r²SCAN's, whose gap is 0.56 eV with the supercell's settings. Unless it is said below, a deep level stays put while those edges move, so its depth changes by that edge's shift.", "The level (0/−1) is shallow: no deeper state of its hole was found by a search that began in PBEsol, and a hydrogen-like model with a calculated band mass of 0.48 free-electron masses binds it by under 0.01 eV.", "At a charge of −1, it has 7 Ru at 2.59 to 2.78 Å and 3 Ti at 2.95 Å, where As had 7 Ru at 2.52 to 2.67 Å and 3 Ti at 2.95 Å.", "These energies put the crystal 29 meV per atom above its competing phases of other formulas, which is within the functional's error, so it is taken as level with them, which narrows the chemical potentials' range or fixes them.", "With the Fermi level less than 0.03 eV below the conduction-band bottom its energy is below zero, so it would form until it had pushed the Fermi level back.", "The remaining notes are on the crystal's structure and ground state.", "At its size, the gap in r²SCAN is typically 20 to 40% too narrow, by our tests, and can be under half the real one."]}, "run_times": {"this_property": ["Our DFT code, r²SCAN single point (7 atoms, 108 k-points): 7 s on 4 vCPUs (Intel Xeon).", "Our DFT code, HSE06 single point with band energies (7 atoms, 196 k-points, bands at 2 k-points): 60 s on 16 vCPUs (Intel Xeon).", "Our DFT code, r²SCAN single point with band energies (7 atoms, 196 k-points, bands at 4 k-points): 10 s on 4 vCPUs (Intel Xeon).", "Our DFT code, r²SCAN DFPT Γ-point phonons, permittivity and Born charges with their ground state (7 atoms, 392 k-points, further k-points of its own for the field's response): 32 s on 16 vCPUs (AMD EPYC).", "pydefect, finite-size charge corrections, 8 runs: 2 to 4 s each on 4 vCPUs (AMD EPYC), summing to 23 s.", "Its runs, timed or not, include those on the perfect crystal, and any on an element, but not those behind its hull of competing phases."]}}